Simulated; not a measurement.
{"material": "amorphous SiO₂/largely crystalline HfO₂ with an oxide layer of 75% Li and 25% Pr", "family": "dipole layers between amorphous silica and largely crystalline hafnia", "design": {"dopant": "Pr", "codopant": "Li", "share": 75}, "added_cations_1e14_per_cm2": {"Li": 5.44, "Pr": 1.81}, "method": "Learned potentials made this structure. NEP89 quenched the two films, and PET-MAD relaxed them, and then, with every mass set to 25 u, melted the middle of the stack at 5000 K, held it at 3200 K for 4.5 ps, cooled it to 1400 K in 9 ps and then to 100 K, and relaxed it. r²SCAN in our DFT code at 500 eV (PAW, Γ point, dipole correction) then relaxed it for up to 12 steps, towards 0.12 eV/Å. Atoms tagged 0 stayed where the potentials put them, and those tagged 2 moved as one body. The undoped stacks' and crystalline oxides' values were calculated beforehand in our DFT code, with the same PAW files. A threshold shift is the vacuum step of a blank, which is the same stack with a layer of HfO₂, less this stack's. The learned potential is poor for open 4f shells, so it melted La in place of Pr, and only the DFT relaxation tells the two apart. There Pr is trivalent, with its 4f electrons held in the core, so their levels are left out of the gap.", "check_against_measurements": "This method missed its check: for six elements, differences between mean shifts were 0.32 V off, where 0.25 was allowed and predicting no change gives 0.44. That supports a large change's direction, and not its size. The other quantities are unchecked. No measured shift was compared for Li. No measured shift was compared for Pr.", "limits": "There is no silicon channel, gate metal or fixed charge, and the layer was put at the interface by hand. The potentials have no explicit long-range electrostatics. PET-MAD's energies favour large dipoles more than r²SCAN's do, so it probably exaggerates differences between layers. The slab's free faces can set its gap. The melt's height is fixed by an assumed volume for each oxide, which the added thickness mostly repeats.", "note": "This is one small glass. Its step scatters from glass to glass by 0.6 to 1.2 V, depending on the layer, so only the mean of many is a prediction. A state's shares are as our DFT code divides it among the atoms, and another division would give other shares.", "caution": "Some of these results are doubtful; see the notes after them.", "zero_of_the_shifts": "The blank only adds HfO₂ to HfO₂, which should shift nothing, yet its vacuum step lies 0.26 ± 0.05 V from that of the stack with no layer, for an unknown cause. So the zero of these shifts is unsure by about that much, and those from the blank were mostly more negative than the measured ones.", "threshold_shift_of_all_cells_V": {"mean": -0.906, "standard_error": 0.068, "cells": 128, "mean_from_the_stack_with_no_layer": -0.641}, "r2SCAN": {"vacuum_step_hafnia_less_silica_eV": -0.573, "slab_gap_eV": 4.397, "highest_filled_state_shares": {"O": 0.94, "Si": 0.0, "Hf": 0.05, "Li": 0.0, "Pr": 0.01}, "lowest_empty_state_shares": {"O": 0.39, "Si": 0.0, "Hf": 0.61, "Li": 0.0, "Pr": 0.0}, "threshold_shift_V": -0.572, "largest_force_left_eV_per_angstrom": 0.105, "dopants": {"Li": {"effective_coordination_number": 2.64, "oxygen_bond_angstrom": 1.908, "share_of_its_oxygens_on_Si": 1.0, "share_of_its_oxygens_on_Hf": 0.0}, "Pr": {"effective_coordination_number": 6.23, "oxygen_bond_angstrom": 2.476, "share_of_its_oxygens_on_Si": 0.38, "share_of_its_oxygens_on_Hf": 0.77}}, "Si_O_Si_bridges": 41, "oxygens_on_one_Si": 14, "O_O_bonds": 0}, "structure_from_the_learned_potentials": {"cell_angstrom": [10.5, 10.5, 28.0], "elements": "O O O O O O O O O Si O O Si Si O Si Si Si O O O O O O O Si O O O O O Si O O O O O O O O O O Si Si Si O Si O O O Si O O O Si Si O O Si Si Si O Si O Si Si O O Si O Si Si O Hf O O Hf Hf Hf O O Hf Hf O O O O Hf O O O O Hf Hf Hf Hf Hf O O O O Hf Hf O O O Hf O Hf O O O Hf Hf O O Hf O O Hf O Hf O O O Hf Hf O O O O O O Hf O O O O O O O O O O Li O Li O Pr Pr Li O Li Li Li O O O", "tags": "01101110110101000101001000100111001000011100110111111101000100000100111121112212122111121122111111222112222212221121222222121221111122122212111111111111111111", "positions_angstrom": [[2.528, 2.356, 7.773], [2.6, 8.832, 10.694], [8.881, 9.744, 10.93], [9.384, 2.866, 5.5], [0.17, 1.692, 12.454], [1.95, 9.618, 13.135], [8.858, 0.02, 13.485], [5.701, 1.542, 8.158], [3.666, 2.793, 9.949], [1.701, 7.644, 9.967], [9.777, 0.232, 5.77], [1.846, 6.271, 10.737], [1.121, 2.605, 8.547], [8.794, 9.214, 12.509], [4.651, 5.591, 5.23], [5.046, 5.304, 8.384], [5.757, 1.38, 6.545], [9.227, 8.807, 9.586], [10.267, 6.33, 7.586], [7.395, 8.47, 12.727], [6.161, 8.542, 7.888], [0.676, 4.146, 8.39], [1.86, 7.032, 13.72], [8.3, 8.687, 6.218], [2.06, 7.514, 8.371], [2.782, 2.344, 6.154], [3.397, 9.3, 15.584], [6.246, 7.569, 5.445], [6.214, 5.723, 7.353], [7.958, 7.779, 9.465], [0.107, 8.076, 10.005], [3.213, 9.516, 12.017], [2.756, 3.814, 5.466], [6.211, 10.37, 6.071], [4.515, 2.825, 12.703], [10.495, 1.789, 7.705], [9.468, 9.701, 8.224], [2.093, 6.323, 6.061], [4.251, 1.66, 5.932], [5.835, 8.513, 10.719], [1.004, 2.154, 10.093], [3.724, 0.538, 11.701], [6.706, 8.83, 6.391], [8.045, 3.649, 6.086], [5.863, 8.046, 12.306], [5.934, 1.791, 10.647], [3.29, 5.213, 6.049], [0.689, 8.985, 15.27], [0.669, 4.155, 11.693], [5.217, 6.562, 9.4], [5.101, 1.46, 12.023], [5.743, 4.012, 9.13], [10.086, 8.278, 12.894], [7.403, 7.64, 18.093], [1.117, 7.121, 7.1], [4.377, 2.909, 14.344], [1.428, 1.684, 5.505], [7.371, 4.934, 5.258], [9.78, 4.975, 8.352], [10.422, 2.804, 11.262], [6.162, 5.963, 5.747], [6.855, 2.518, 6.11], [9.676, 9.382, 6.654], [8.59, 4.231, 7.526], [10.389, 1.69, 6.074], [6.311, 7.814, 9.328], [3.717, 4.89, 7.579], [0.492, 8.458, 6.408], [0.954, 8.328, 13.805], [9.193, 5.282, 9.774], [5.118, 2.51, 9.39], [9.773, 1.43, 13.776], [3.585, 9.04, 22.77], [3.602, 4.482, 17.04], [5.04, 3.232, 17.673], [3.305, 1.742, 14.688], [1.836, 2.639, 22.34], [1.836, 7.888, 22.337], [2.092, 0.29, 15.011], [7.088, 6.599, 22.706], [8.935, 9.871, 17.351], [3.585, 5.224, 21.239], [5.336, 7.887, 22.338], [1.826, 0.394, 17.04], [7.746, 1.399, 16.623], [5.822, 2.534, 14.96], [7.083, 5.317, 19.107], [0.089, 10.475, 21.239], [5.038, 8.372, 17.858], [2.435, 6.124, 16.705], [0.084, 3.79, 22.763], [5.334, 9.355, 20.95], [1.529, 1.724, 18.672], [5.552, 1.644, 18.707], [5.597, 6.572, 18.57], [0.309, 9.322, 17.381], [7.083, 0.922, 14.744], [2.142, 8.527, 18.282], [0.087, 6.6, 22.706], [3.587, 1.35, 22.712], [1.836, 4.104, 20.948], [6.907, 9.445, 17.301], [3.633, 9.722, 17.554], [8.838, 9.358, 20.946], [1.838, 1.377, 20.758], [8.839, 6.629, 20.752], [8.836, 2.637, 22.332], [0.087, 9.042, 22.764], [8.761, 1.246, 18.488], [7.083, 3.788, 22.759], [5.332, 1.376, 20.752], [7.087, 1.348, 22.703], [8.895, 6.224, 18.465], [1.715, 6.562, 18.526], [5.336, 6.626, 20.754], [8.525, 2.343, 14.16], [5.334, 2.638, 22.333], [8.835, 4.107, 20.945], [8.841, 1.379, 20.75], [0.085, 5.223, 21.238], [1.838, 6.626, 20.754], [7.086, 10.472, 21.237], [0.155, 0.042, 19.095], [3.586, 3.791, 22.765], [10.394, 7.489, 17.847], [7.085, 5.224, 21.237], [3.586, 10.473, 21.243], [0.176, 5.378, 19.157], [6.788, 9.536, 15.347], [2.337, 3.254, 17.837], [3.644, 5.628, 18.988], [3.547, 0.58, 19.106], [1.839, 9.352, 20.946], [8.837, 7.89, 22.334], [7.008, 0.056, 19.113], [3.586, 6.599, 22.709], [0.086, 1.349, 22.709], [5.333, 4.105, 20.943], [5.316, 5.78, 16.755], [7.086, 9.04, 22.763], [5.284, 0.373, 17.167], [10.266, 2.474, 18.286], [7.313, 2.616, 18.814], [8.78, 5.281, 16.828], [10.42, 5.741, 10.969], [5.551, 6.661, 13.018], [1.697, 5.558, 12.546], [4.45, 8.835, 12.808], [7.192, 3.814, 16.678], [4.088, 7.032, 14.864], [2.223, 4.475, 10.293], [6.136, 0.674, 12.92], [2.58, 1.876, 11.033], [7.865, 4.067, 10.1], [7.854, 1.196, 10.875], [8.918, 2.683, 10.776], [3.834, 4.313, 14.94], [0.312, 1.168, 14.946]]}, "structure_after_r2SCAN": {"cell_angstrom": [10.5, 10.5, 28.0], "elements": "O O O O O O O O O Si O O Si Si O Si Si Si O O O O O O O Si O O O O O Si O O O O O O O O O O Si Si Si O Si O O O Si O O O Si Si O O Si Si Si O Si O Si Si O O Si O Si Si O Hf O O Hf Hf Hf O O Hf Hf O O O O Hf O O O O Hf Hf Hf Hf Hf O O O O Hf Hf O O O Hf O Hf O O O Hf Hf O O Hf O O Hf O Hf O O O Hf Hf O O O O O O Hf O O O O O O O O O O Li O Li O Pr Pr Li O Li Li Li O O O", "tags": "01101110110101000101001000100111001000011100110111111101000100000100111121112212122111121122111111222112222212221121222222121221111122122212111111111111111111", "positions_angstrom": [[2.528, 2.356, 7.773], [2.668, 8.787, 10.681], [8.927, 9.701, 10.944], [9.384, 2.866, 5.5], [0.266, 1.635, 12.436], [2.04, 9.553, 13.116], [8.985, -0.05, 13.486], [5.701, 1.542, 8.158], [3.682, 2.76, 9.969], [1.724, 7.624, 9.97], [9.777, 0.232, 5.77], [1.852, 6.246, 10.735], [1.121, 2.605, 8.547], [8.885, 9.142, 12.518], [4.651, 5.591, 5.23], [5.046, 5.304, 8.384], [5.757, 1.38, 6.545], [9.253, 8.79, 9.583], [10.267, 6.33, 7.586], [7.486, 8.395, 12.727], [6.161, 8.542, 7.888], [0.676, 4.146, 8.39], [1.984, 6.97, 13.713], [8.3, 8.687, 6.218], [2.06, 7.514, 8.371], [2.782, 2.344, 6.154], [3.543, 9.158, 15.532], [6.246, 7.569, 5.445], [6.214, 5.723, 7.353], [7.992, 7.76, 9.423], [0.138, 8.071, 9.992], [3.3, 9.453, 12.007], [2.756, 3.814, 5.466], [6.211, 10.37, 6.071], [4.628, 2.774, 12.708], [10.495, 1.789, 7.705], [9.468, 9.701, 8.224], [2.093, 6.323, 6.061], [4.251, 1.66, 5.932], [5.905, 8.488, 10.728], [1.03, 2.142, 10.083], [3.812, 0.481, 11.702], [6.706, 8.83, 6.391], [8.045, 3.649, 6.086], [5.945, 7.987, 12.31], [5.98, 1.773, 10.633], [3.29, 5.213, 6.049], [0.823, 8.902, 15.26], [0.694, 4.121, 11.694], [5.228, 6.564, 9.394], [5.188, 1.404, 12.024], [5.734, 4.007, 9.121], [10.189, 8.21, 12.886], [7.617, 7.484, 18.067], [1.117, 7.121, 7.1], [4.525, 2.837, 14.347], [1.428, 1.684, 5.505], [7.371, 4.934, 5.258], [9.78, 4.975, 8.352], [10.462, 2.758, 11.274], [6.162, 5.963, 5.747], [6.855, 2.518, 6.11], [9.676, 9.382, 6.654], [8.59, 4.231, 7.526], [10.389, 1.69, 6.074], [6.342, 7.803, 9.322], [3.717, 4.89, 7.579], [0.492, 8.458, 6.408], [1.064, 8.26, 13.792], [9.204, 5.264, 9.781], [5.134, 2.501, 9.401], [9.91, 1.354, 13.78], [3.818, 8.869, 22.737], [3.802, 4.341, 17.056], [5.223, 3.075, 17.692], [3.502, 1.623, 14.689], [2.069, 2.468, 22.307], [2.07, 7.717, 22.305], [2.255, 0.197, 15.003], [7.321, 6.428, 22.674], [9.149, 9.744, 17.332], [3.818, 5.053, 21.206], [5.569, 7.716, 22.306], [2.035, 0.264, 17.016], [7.952, 1.295, 16.591], [5.982, 2.5, 14.963], [7.305, 5.152, 19.05], [0.323, 10.303, 21.206], [5.246, 8.198, 17.744], [2.649, 6.0, 16.698], [0.317, 3.619, 22.73], [5.568, 9.183, 20.917], [1.748, 1.567, 18.654], [5.754, 1.471, 18.678], [5.834, 6.428, 18.529], [0.516, 9.177, 17.372], [7.223, 0.85, 14.75], [2.369, 8.393, 18.256], [0.32, 6.429, 22.673], [3.82, 1.179, 22.679], [2.07, 3.932, 20.915], [7.136, 9.289, 17.257], [3.853, 9.571, 17.495], [9.072, 9.187, 20.913], [2.071, 1.206, 20.725], [9.072, 6.458, 20.719], [9.069, 2.466, 22.3], [0.32, 8.87, 22.731], [8.977, 1.104, 18.469], [7.316, 3.617, 22.726], [5.566, 1.204, 20.719], [7.32, 1.177, 22.67], [9.128, 6.059, 18.419], [1.93, 6.44, 18.518], [5.569, 6.455, 20.722], [8.668, 2.27, 14.171], [5.568, 2.467, 22.3], [9.069, 3.936, 20.912], [9.075, 1.207, 20.717], [0.319, 5.052, 21.205], [2.072, 6.454, 20.722], [7.32, 10.301, 21.204], [0.381, -0.119, 19.075], [3.819, 3.62, 22.733], [10.614, 7.354, 17.849], [7.318, 5.052, 21.205], [3.819, 10.302, 21.211], [0.409, 5.224, 19.126], [7.025, 9.441, 15.313], [2.536, 3.082, 17.784], [3.866, 5.471, 18.958], [3.787, 0.406, 19.069], [2.072, 9.181, 20.913], [9.071, 7.719, 22.302], [7.219, -0.114, 19.073], [3.819, 6.427, 22.677], [0.32, 1.178, 22.677], [5.567, 3.934, 20.911], [5.543, 5.604, 16.727], [7.32, 8.868, 22.73], [5.503, 0.228, 17.104], [10.489, 2.314, 18.289], [7.52, 2.454, 18.8], [9.021, 5.141, 16.79], [10.428, 5.711, 10.996], [5.626, 6.589, 12.992], [1.712, 5.502, 12.564], [4.528, 8.77, 12.804], [7.363, 3.678, 16.711], [4.174, 6.892, 14.865], [2.228, 4.44, 10.344], [6.258, 0.627, 12.896], [2.606, 1.792, 11.032], [7.913, 4.017, 10.138], [7.882, 1.16, 10.957], [8.956, 2.632, 10.803], [3.95, 4.228, 14.934], [0.483, 1.077, 14.916]]}, "notes_on_the_results": {"known_limit": "Where our DFT code holds a lanthanide's 4f shell in the core, it uses pslibrary's PAW files with an added f projector. That projector was set by agreement with VASP, so a repeat in VASP isn't wholly independent. "}, "run_times": ["melt and quench of 2 cells with the learned potential PET-MAD, 64 runs (158 atoms): 2,025 to 6,160 s each on 4 vCPUs (AMD EPYC, Intel Xeon).", "r²SCAN relaxation in our DFT code, 128 runs (158 atoms): 114 to 981 s each on 16 vCPUs (AMD EPYC, Intel Xeon).", "HSE06 single point in our DFT code, 4 runs (158 atoms): 711 to 928 s each on 16 vCPUs (Intel Xeon)."]}